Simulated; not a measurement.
{"step": "chain-C6* → 2 CCC*", "abbreviations": {"chain-C6": "a chain of bare carbon atoms, C6"}, "face": "Al₃Ti(110)", "about": "Part of a survey of atoms and small clusters of C, B, Si and P, some with N or O, which a precursor or co-reactant might leave in the thermal atomic layer deposition of Al3Ti on itself. The slab was cut from the crystal at rev-vdW-DF2's lattice (a = 3.833, c = 8.610 Å), and is 8.1 Å thick, with its lowest 57% of atoms held and Al outermost. In rev-vdW-DF2 it had the lowest surface energy of 23 endings of 9 low-index faces that aren't polar, each in its smallest cell, at chemical potentials midway between those of the film's equilibria with its two neighbouring solids. In rev-vdW-DF2's tests of this slab with Cl, CO and an adatom, a finer k-mesh than the energies' moved an energy of adsorption by up to 0.03 eV (1.9%), a wider cell (where the site was the same) by 0.007 eV (0.5%), and more held layers by 0.07 eV (4.5%), where the percentages are of those energies' mean size.", "method": "Plane-wave PAW DFT in our DFT code. rev-vdW-DF2 made the structures and vibrations, from starts that learned potentials proposed, and r²SCAN+rVV10, optB88-vdW and RPBE are single points on those structures. optB88-vdW is close kin to rev-vdW-DF2, so their agreement shows little, and RPBE has no dispersion, so it binds large fragments too weakly. A star marks what is adsorbed. Each fragment is alone in its cell on a clean face, where a film that grows is crowded and rough. Energies are electronic, with no zero-point energy unless they say so. The slab is Al66Ti18, with its lowest 48 atoms held, in a cell of 1.40 nm² by 22.5 Å, with a dipole correction. Its k-mesh is 2×2 shifted for structures and 3×3 shifted for energies, which are extrapolated from a Gaussian smearing of 0.2 eV. Each energy had a search for lower electronic states. rev-vdW-DF2's also tested for a magnet, and the other methods have spin only where it found one. Wavenumbers are with the slab held still, so by the reduced mass the stretch of a bond to one of its atoms is too low, by up to about half where that atom is much the lighter. Reactants and products are each at their lowest found, and apart, from runs that aren't among those timed here. Atoms count as bonded within 1.22 times the sum of their covalent radii plus 0.1 Å, and hollows of different stacking aren't told apart.", "search": "The learned potential PET-MAD began 18 scans and 40 guesses with the bonds half made, and refined the lowest, which it also tried at 24 other places. Another learned potential climbed from 32 copies of the lowest tops. DFT tried 1 of the lowest paths, and a lower one may exist. Moves between sites and conformers are taken to be faster than the step. One calculator jumped between all these structures, which is the likely cause of any warning on its trajectory's energy.", "known_errors": ["Against 15 barriers of small molecules on Ru, Rh, Ir and NiAl, derived from measurements (three are those of functionals that match molecular beams, one of them RPBE), the mean absolute error was 0.41 eV (46% of the mean size) in rev-vdW-DF2, 0.50 (55%) in r²SCAN+rVV10, 0.35 (39%) in optB88-vdW and 0.16 (18%) in RPBE. On average rev-vdW-DF2 put the 7 from the gas 0.56 eV (77%) too low, the 5 splittings on the surface 0.29 eV (31%) too low and the 3 recombinations 0.28 eV (22%) too high. In rev-vdW-DF2, 29 differences between them of over 0.2 eV (0.87 on average) were 58% off, and 86% had the right sign. So rev-vdW-DF2 missed our pass mark (0.2 eV and 25%, with differences under 50% off and 85% right in sign). RPBE met it. Trends between faces are barely tested. No measured case had a halogen, a precursor or a large ligand, or was on Mo or a silicide.", "No measured case had B, Si, P, a bare cluster or a C–C scission, and the error in an energy of formation grows with each atom.", "A random 162 steps were searched again on PET-MAD alone, about three times as hard and from another seed. In rev-vdW-DF2 its top was over 0.1 eV lower (about 14% of a typical barrier) in 24, and that much higher in 11. Only 10 of the lower ones were converged saddles that lead to the products, and those were at most 0.5 eV lower.", "As a test of the program alone, VASP made r²SCAN+rVV10 single points on the same structures for 1099 steps of smaller fragments without spin. Its barriers differed from our DFT code's by a mean 0.004 eV (0.6% of their mean size), and by at most 0.03."], "outcome": "The top is a saddle that was converged on DFT's forces, with a negative curvature along its mode. DFT relaxations from its two sides gave the structures before and after it. Those could stop at 0.05 eV/Å, so either may be a shelf and no true minimum.", "top_above_the_reactants_eV": {"rev-vdW-DF2": 0.27, "r²SCAN+rVV10": 0.3, "optB88-vdW": 0.2, "RPBE": 0.34, "range": "0.14 eV, 50% of their mean size (0.10 eV without RPBE)"}, "reaction_energy_eV": {"rev-vdW-DF2": -1.86, "r²SCAN+rVV10": -2.04, "optB88-vdW": -2.0, "RPBE": -2.01, "range": "0.18 eV, 9% of their mean size (0.18 eV without RPBE)", "signs": "agree"}, "rates": {"about": "By transition-state theory, at kT/h over the highest in free energy of the top and the two sides, with no tunnelling, diffusion or count of equivalent paths. Where two fragments meet, a constant is per site, and is to be multiplied by both coverages. The adsorbate's atoms vibrate harmonically on a rigid slab, with imaginary modes and those under 50 cm⁻¹ raised to that, which understates the entropy of what is loosely bound.", "°C": [200, 300, 400], "forward": {"rev-vdW-DF2_zero_point_change_to_the_top_eV": -0.02, "rev-vdW-DF2_prefactor_over_the_top_at_300_°C_per_s": "5.0e+12", "log10_rate_constant_per_s": {"rev-vdW-DF2": [10.1, 10.6, 10.9], "r²SCAN+rVV10": [9.7, 10.3, 10.7], "optB88-vdW": [10.8, 11.2, 11.4], "RPBE": [9.3, 9.9, 10.3], "range": [1.5, 1.3, 1.1], "range_without_RPBE": [1.1, 0.9, 0.7]}}, "backward": {"rev-vdW-DF2_zero_point_change_to_the_top_eV": -0.06, "rev-vdW-DF2_prefactor_over_the_top_at_300_°C_per_s": "1.1e+13", "log10_rate_constant_per_s": {"rev-vdW-DF2": [-9.1, -5.2, -2.4], "r²SCAN+rVV10": [-11.4, -7.1, -4.0], "optB88-vdW": [-9.8, -5.8, -2.9], "RPBE": [-11.4, -7.1, -4.1], "range": [2.3, 1.9, 1.7], "range_without_RPBE": [2.3, 1.9, 1.6]}}}, "in_rev-vdW-DF2": {"apart": {"chain-C6*": "C to 2 Al and 1 Ti (×4); C to 1 Al and 1 Ti (×2)", "CCC*": "C to 2 Al and 1 Ti (×2); C to 1 Ti"}, "along_the_path": {"before": {"eV_against_the_top_on_the_structures_mesh": -0.27, "parting_C3–C4_Å": 1.55, "bonded": "C to 2 Al and 1 Ti (×4); C to 1 Al and 1 Ti (×2)"}, "top": {"eV_against_the_top_on_the_structures_mesh": 0.0, "parting_C3–C4_Å": 1.97, "bonded": "C to 2 Al and 1 Ti (×4); C to 1 Al and 1 Ti (×2)"}, "after": {"eV_against_the_top_on_the_structures_mesh": -0.52, "parting_C3–C4_Å": 2.86, "bonded": "C to 2 Al and 1 Ti (×4); C to 1 Ti (×2)"}}, "at_the_top": {"bonds_to_the_slab_Å": {"C1–Al(s)": [1.95, 2.02], "C1–Ti(s)": [2.48], "C2–Ti(s)": [2.19], "C2–Al(s)": [2.5], "C3–Al(s)": [2.0, 2.1], "C3–Ti(s)": [2.41], "C4–Al(s)": [2.0, 2.1], "C4–Ti(s)": [2.41], "C5–Ti(s)": [2.19], "C5–Al(s)": [2.5], "C6–Al(s)": [1.95, 2.02], "C6–Ti(s)": [2.48]}, "own_bonds_Å": {"C1–C2": 1.31, "C2–C3": 1.35, "C4–C5": 1.35, "C5–C6": 1.31}, "bader_charge_e": -5.49, "bader_charges_e": {"C1": -1.22, "C2": -0.5, "C3": -1.03, "C4": -1.03, "C5": -0.5, "C6": -1.22}, "work_function_eV": {"clean": 4.3, "with_it": 4.21}, "d_band_centre_of_the_bonded_atoms_when_clean_eV": 1.23, "largest_move_of_a_slab_atom_Å": 0.77, "wavenumbers_cm-1": "353i 222 270 283 321 379 398 405 417 421 456 503 541 557 1162 1170 1687 1729", "structure_Å": "C1 0.00 0.00 0.89; C2 -0.85 1.00 0.84; C3 -1.78 1.87 0.41; C4 -3.59 1.07 0.41; C5 -4.52 1.94 0.84; C6 -5.37 2.93 0.89; Ti(s) -0.01 1.41 -1.15; Al(s) -1.35 -1.39 0.31; Al(s) 1.55 -0.83 0.06; Al(s) -2.68 1.47 -1.44; Al(s) -1.37 3.80 0.09; Ti(s) -5.36 1.53 -1.15; Al(s) -4.00 -0.87 0.09; Al(s) -4.02 4.32 0.31; Al(s) -6.92 3.77 0.06"}}, "notes_on_the_results": {"doubts": ["The top moves an atom of the slab by 0.77 Å, so it doesn't simply lie on the face as that was cut."]}, "run_times": ["a search for a fragment's poses with the learned potential PET-MAD (90 atoms): 662 s on 16 vCPUs (AMD EPYC).", "a search for a step's saddles with the learned potential PET-MAD (90 atoms): 896 s on 16 vCPUs (AMD EPYC).", "rev-vdW-DF2 search for a saddle and its ends in our DFT code, with the learned potential PET-MAD choosing the steps (90 atoms): 366 s on 16 vCPUs (AMD EPYC).", "rev-vdW-DF2 relaxation of a slab in our DFT code (84 atoms): 22 s on 16 vCPUs (AMD EPYC).", "rev-vdW-DF2 single point on a slab in our DFT code, with a search for lower electronic states, 3 runs (84 to 90 atoms): 23 to 1,008 s each on 16 vCPUs (AMD EPYC, Intel Xeon).", "r²SCAN+rVV10 single point on a slab in our DFT code, with a search for lower electronic states, 2 runs (84 to 90 atoms): 110 to 306 s each on 16 vCPUs (AMD EPYC, Intel Xeon).", "optB88-vdW single point on a slab in our DFT code, with a search for lower electronic states, 2 runs (84 to 90 atoms): 43 to 112 s each on 16 vCPUs (AMD EPYC, Intel Xeon).", "RPBE single point on a slab in our DFT code, with a search for lower electronic states, 2 runs (84 to 90 atoms): 24 to 31 s each on 16 vCPUs (AMD EPYC).", "searches for saddles and their ends with a learned potential, and not DFT (90 atoms): 9 s on one shared H100.", "rev-vdW-DF2 force constants of an adsorbate by finite differences in our DFT code (90 atoms): 556 s on 16 vCPUs (Intel Xeon)."]}